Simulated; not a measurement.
{"formula": "InGaS3", "space_group": "Cmc2_1", "property": "point defect", "of": {"defect": "interstitial Ga"}, "method": {"name": "HSE06 supercell at one k-point, with the atoms held where r²SCAN+rVV10 left them after a search in PBEsol, and corrected for its size", "program": "VASP 6.6.1, with our DFT code for the band gap and the permittivities, and pydefect 0.10.1 for the correction", "known_error": "This sort of defect wasn't checked systematically, but donors' levels deeper than 0.1 eV were 0.3 eV from measured ones on average, and anion vacancies' 0.5 eV."}, "notes": ["Charges from +3 to +1 were calculated, in a supercell of 50 atoms whose images lie 9.7 Å apart. There, at one mean-value k-point, away from Γ, VASP relaxed nine defect structures with PBEsol, and then, with r²SCAN+rVV10, the best at each charge that the defect held. A relaxation stops, often at its first step in the second functional, once it is predicted to gain under 4 meV more in the first or 8 meV in the second, and that gain is counted. One that runs out of steps may have up to 50 meV left. The size correction (after Kumagai and Oba) uses a static permittivity of 6.7 to 12.6 by axis.", "Only its likeliest places were calculated, so a lower one may have been missed. Only the nearest neighbours are listed, so longer bonds may be left out.", "The remaining notes are on the crystal's structure and ground state.", "The gap in r²SCAN+rVV10 is typically 20 to 30% too narrow, by our tests."], "caution": "Some of these results are doubtful; see the notes after them.", "structure": {"cell": {"a": 3.763, "b": 19.235, "c": 6.157}, "sites": [["In", "4a", 0, 0.1667, 0], ["Ga", "4a", 0, 0.3856, 0.0555], ["S", "4a", 0, 0.0646, 0.7064], ["S", "4a", 0, 0.2797, 0.2402], ["S", "4a", 0, 0.3969, 0.6948]], "relaxed_in": "r²SCAN+rVV10", "starting_structure": "a calculated one from the Materials Project"}, "values": {"host_band_gap_eV": 2.77, "stable_charges": null, "transition_levels": [{"charges": "+3/+1", "above_valence_band_eV": 1.66, "below_conduction_band_eV": 1.11}, {"charges": "+1/0", "above_valence_band_eV": null, "below_conduction_band_eV": null}]}, "ground_state": {"method": "r²SCAN+rVV10", "program": "our DFT code", "energy_above_hull_meV_per_atom": 0, "magnetic_order": "none"}, "notes_on_the_results": {"notes": ["VASP then ran HSE06 on three of the defect's structures and on the perfect cell, with the atoms held. Those are the states that were stable in r²SCAN or might become so, and the hybrid hasn't tested any other charge. The valence-band top is the perfect cell's highest level, moved by r²SCAN's step from its k-point to the true top, and the gap of 2.8 eV is HSE06's by our DFT code.", "The study in r²SCAN has these doubts. No charge more negative than +1 was calculated. The defect may rearrange again to take more carriers, so which of those are stable isn't known. The hybrid ran only on its structures, so a level beside a charge of 0 isn't settled here either.", "As the Fermi level rises through the gap, the defect's charge seems to go from +3 to +1, then 0. (+3/+1) lies 1.66 eV above the valence-band top and 1.11 eV below the conduction-band bottom. It takes more than one electron at once (negative U), and there the charge +2 lies 0.42 eV higher. (+1/0) is shallow: no supercell had that charge, and a hydrogen-like model with a calculated band mass of 0.25 free-electron masses binds it by roughly 0.035 eV. No negative state was found to be stable in the gap.", "Counting from the valence-band top, the study from r²SCAN+rVV10's energies, in the same gap, has (+3/+1) at 1.60 eV; (+1/0) shallow, about 0.035 eV from the conduction-band bottom by a hydrogen-like model. Not all of that study's levels are settled.", "At a charge of +3, it has 4 S at 2.29 Å, and one In atom has moved 1.5 Å away from it. At a charge of +1, it has 6 S at 2.62 to 2.83 Å and 1 Ga at 2.84 Å.", "No run was made at a charge of 0, so a deeper state there isn't ruled out. No run was made at a negative charge, since the search stops where PBEsol shows no level of the defect's own for more electrons, so such a state isn't ruled out. No search was made for a distortion that traps its electron on the host's atoms, and one so light is taken to stay free.", "HSE06 often makes so wide a gap too narrow, by a few tenths of an eV or, in the widest, by over 2 eV, so levels may lie further from one edge or both than is given, and one just inside the true gap may be missed."]}, "run_times": {"this_property": ["Our DFT code, r²SCAN single point, 2 runs (10 atoms): 9 s (40 k-points) and 22 s (200 k-points) on 4 vCPUs (AMD EPYC).", "Our DFT code, r²SCAN single point with band energies, 3 runs (10 atoms): from 12 s (40 k-points, bands at 14 k-points) to 25 s (40 k-points, bands at 63 k-points) on 4 vCPUs (AMD EPYC), summing to 50 s.", "Our DFT code, HSE06 single point with band energies (10 atoms, 48 k-points, bands at 4 k-points): 66 s on 16 vCPUs (AMD EPYC).", "Our DFT code, r²SCAN DFPT Γ-point phonons, permittivity and Born charges with their ground state (10 atoms, 60 k-points, further k-points of its own for the field's response): 38 s on 16 vCPUs (AMD EPYC).", "pydefect, finite-size charge corrections, 15 runs: 2 to 3 s each on 4 vCPUs (AMD EPYC), summing to 33 s.", "Its runs, timed or not, include those on the perfect crystal, and the semilocal search for the defect's structures."]}}